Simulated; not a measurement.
{"formula": "NbMnIrGa", "space_group": "F-43m", "property": "magnetocrystalline anisotropy and orbital moments", "method": {"name": "r²SCAN with spin–orbit coupling, in the projected form, by second variation, summed by tetrahedra", "program": "dft", "known_error": "On 20 ferromagnetic metals in our tests, given their measured structures and orders, it had the measured easy direction for 16 and the anisotropy constant within a factor of two for 10, but another order can reverse its sign. r²SCAN has no unique form for spins that can tilt. On 60 random magnets with small cells, in the DFT code but with smearing, older PAW data and coarser k-meshes, the spin–orbit part in its multicollinear form, which we trust less, differed from the projected form's by a median of 21%, and had the other sign for 6. In the projected form, second variation came within 10% of self-consistent runs for 56 of the 58 of those that had both."}, "notes": ["With so heavy an element, second variation can be a third off a self-consistent result.", "The anisotropy is for 0 K, and includes the dipolar energy. We haven't tested the orbital moments against measurements.", "The remaining notes are on the crystal's structure and ground state.", "r²SCAN can give a metal moments that are too large, or that the real one lacks, and can choose the wrong order."], "caution": "The crystal's structure or ground state is in some doubt; see the notes after the results.", "values": {"anisotropy_constant_MJ_per_m3": -5.94, "anisotropy_energy_meV_per_magnetic_atom": -2.2, "easy_plane_at_right_angles_to": "c", "direction_is_clear_of_the_k_point_error": true, "orbital_moments_μB": {"spins along c": {"Mn": 0.03, "Ir": 0.004}, "spins along a": {"Mn": 0.031, "Ir": -0.013}}}, "structure": {"cell": {"a": 6.213}, "sites": [["Nb", "4a", 0, 0, 0], ["Mn", "4c", 0.25, 0.25, 0.25], ["Ir", "4d", 0.75, 0.75, 0.75], ["Ga", "4b", 0.5, 0.5, 0.5]], "relaxed_in": "r²SCAN", "starting_structure": "a calculated one from the Open Quantum Materials Database"}, "ground_state": {"method": "r²SCAN", "program": "dft", "energy_above_hull_meV_per_atom": 121, "magnetic_order": "antiferromagnetic"}, "notes_on_the_results": {"notes": ["In the calculated order, spins are opposed in 2/3 of the Mn–Mn pairs at 4.39 Å and in none at 6.21 Å. The real crystal's pattern can be another.", "Spin–orbit coupling is added to the collinear state by second variation. In r²SCAN the spin moments within atomic spheres are Mn ±3.48, Ir ±0.07 μB.", "The spins lie in the plane at right angles to c. Along c they cost 2.22 meV per magnetic atom more, so K = −5.94 MJ/m³, to within about 0.23 from the k-points and how they are summed. The order has less symmetry than the crystal, and this is for the domain whose spins are reversed by the shortest step along [011] and kept by that along [110].", "In meV per magnetic atom, the energy along a less that along c is made of −2.08 from spin–orbit coupling in second variation with smearing, −0.10 from removing the smearing and −0.04 from the dipolar fields between the atoms (without a sample's shape). Half the change in each element's spin–orbit energy is Nb −0.20, Mn −0.04, Ir −1.97, Ga +0.01. That splits what two elements cause together equally between them, and would add up to the first part if second order were exact.", "Orbital moments are means over a site's atoms, projected on orthogonalised (Löwdin) atomic orbitals, in second variation, and positive where parallel to the atom's spin.", "The dipolar part is summed over the spin density of the run without spin–orbit coupling. It leaves out each atom's field on itself, taking an atom to be all the points that lie nearest to it.", "In its projected form, r²SCAN sees the spin density only along the direction that is being tested, so a tilt of the spins away from that direction has no exchange field.", "The finest k-mesh has 3,456 points. The directions' energies are summed on it by tetrahedra, which have no smearing but converge more slowly with the k-mesh. The density, the spin and orbital moments and the elements' shares have a Gaussian smearing of 0.1 eV. The PAW data and the cutoff, of 627 eV, are the defaults of the DFT code.", "The remaining notes are on the crystal's structure and ground state.", "In its magnetic order, a distortion strains the crystal by up to 2.1%, which is averaged out in the structure that is given."]}, "run_times": {"this_property": ["r²SCAN single point (8 atoms, 432 k-points, spin-polarised): 42 s on 4 vCPUs (Intel Xeon).", "NumPy and SciPy, dipolar sum over the spin density: 5 s on 4 vCPUs (Intel Xeon).", "r²SCAN single point with force-theorem magnetic anisotropy, continued from the converged state (8 atoms, 432 k-points, 3,456-point k-mesh for the non-self-consistent bands, spin-polarised): 6.6 min on 4 vCPUs (Intel Xeon).", "Together these used 29 vCPU-minutes."]}}